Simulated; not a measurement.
{"formula": "Ba3Bi2TeO9", "space_group": "P-3c1", "property": "surface energy and band edges", "of": {"face": "(1 0 -1 0)", "termination": "O, with BaBi at 0.61 Å beneath it as cut"}, "method": {"name": "r²SCAN on a slab, with HSE06 for the band edges that are marked so", "program": "dft", "known_error": "In our tests on ten faces, ionisation energies were on average 0.4 eV off in HSE06 and 0.8 in r²SCAN, and up to 1.1 and 1.7 too low (MgO), and seven faces' affinities 0.3 and 0.4 eV off on average, and up to 0.9 and 1.2; the surface energy is untested."}, "notes": ["The slab is bare and stoichiometric. A learned potential (PET-OMat) chose its cut and starting positions, from which r²SCAN relaxed it, with its middle held. A reconstruction may have been missed.", "The remaining notes are on the crystal's structure and ground state.", "With spin–orbit coupling a gap in r²SCAN is usually too narrow, so it needn't be nearer the real one than the gap without."], "caution": "Some of these results are doubtful; see the notes after them.", "structure": {"cell": {"a": 6.212, "c": 14.819}, "sites": [["Ba", "2a", 0, 0, 0.25], ["Ba", "4d", "1/3", "2/3", 0.081], ["Bi", "4d", "1/3", "2/3", 0.3324], ["Te", "2b", 0, 0, 0], ["O", "6f", 0.4459, 0, 0.25], ["O", "12g", 0.0759, 0.2857, 0.9248]], "relaxed_in": "r²SCAN", "starting_structure": "a measured one from the Crystallography Open Database", "slab": {"atoms": 90, "thickness_A": 16.1, "surface_cell": {"a": 6.21, "b": 14.82, "gamma": 90.0}}}, "values": {"surface_energy_J_per_m2": 0.69, "ionisation_energy_eV": 4.3, "electron_affinity_eV": 1.69, "ionisation_energy_hse06_eV": 4.63, "electron_affinity_hse06_eV": 1.52, "gap_at_face_eV": 2.61, "tensile_surface_stress_averaged_over_directions_N_per_m": 0.7, "outer_atoms_move_out_from_slab_middle_A": {"O": -0.26}}, "ground_state": {"method": "r²SCAN", "program": "dft", "energy_above_hull_meV_per_atom": 0, "magnetic_order": "none"}, "notes_on_the_results": {"notes": ["The surface stress isn't converged with thickness: a thinner slab gives 1.2 N/m.", "The cut breaks 13.0 Ba–O (2.70 to 3.12 Å) and 8.7 Bi–O (2.20 to 2.50 Å) bonds per nm², besides 4.3 Ba–O (3.44 Å) contacts, for the two new faces together.", "The values leave out spin–orbit coupling, which takes the crystal's gap from 2.61 to 1.77 eV, and can move both band edges.", "The remaining notes are on the crystal's structure and ground state.", "Without spin–orbit coupling, a wide gap in r²SCAN of an oxide of Bi is typically within about 10% of the measured edge of absorption."]}, "run_times": {"this_property": ["The learned potential PET-OMat, first guess at the structure, which DFT may not use (30 atoms): 9 s on 4 vCPUs (Intel Xeon).", "The learned potential PET-OMat, screening and relaxations of candidate slabs, 3 runs (at most 128 atoms): from 2.0 min (1 face) to 9.6 min (13 faces) on 16 vCPUs, summing to 15 min.", "r²SCAN single point, 22 runs: from 21 s (60 atoms, 4 k-points, cell with vacuum) to 19 min (120 atoms, 36 k-points, cell with vacuum) on 16 vCPUs, summing to 81 min.", "r²SCAN single point, 4 runs: from 21 s (30 atoms, 32 k-points) to 52 s (60 atoms, 2 k-points, cell with vacuum) on 4 vCPUs (Intel Xeon), summing to 2.7 min.", "r²SCAN relaxation in a fixed cell, 11 runs (cell with vacuum): from 37 s (90 atoms, 6 k-points, 8 steps) to 20 min (120 atoms, 18 k-points, 10 steps) on 16 vCPUs, summing to 47 min.", "HSE06 single point with band energies (30 atoms, 36 k-points, bands at 3 k-points): 60 s on 16 vCPUs (AMD EPYC).", "r²SCAN single point with band energies (30 atoms, 36 k-points, bands at 1 k-point): 21 s on 4 vCPUs (Intel Xeon).", "r²SCAN single point with band energies, 2 runs (8 k-points, cell with vacuum): 2.1 min (90 atoms, bands at 14 k-points) and 4.9 min (120 atoms, bands at 17 k-points) on 16 vCPUs (Intel Xeon).", "HSE06 single point, 3 runs (cell with vacuum): from 46 s (60 atoms, 2 k-points) to 16 min (90 atoms, 8 k-points) on 16 vCPUs, summing to 19 min.", "Together these used 46 vCPU-hours.", "These runs were for 6 cuts of its faces together."]}}